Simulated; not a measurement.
{"formula": "Ba4ScWReO12", "space_group": "R3m", "property": "band gap", "method": {"name": "HSE06, without phonons or spin–orbit coupling, but for the values that name the coupling", "program": "dft", "known_error": "In our tests on 25 oxides of early transition metals to which it gave 2 to 4 eV, HSE06 missed the measured gap, mostly an edge of absorption, by 0.4 eV on average, and was usually too wide."}, "notes": ["The change that spin–orbit coupling makes to the gap is from HSE06 made self-consistent with it.", "Coordinates of k are in the reciprocal axes of the conventional cell."], "values": {"band_gap_eV": 3.26, "gap_type": "indirect", "valence_top_at": "Γ", "conduction_bottom_at": "zone-boundary point k = (0.5, 0, 0.5)", "least_direct_gap_eV": 3.3, "least_direct_gap_at": "zone-boundary point k = (0.5, 0, 0.5)", "band_gap_with_spin_orbit_eV": 3.2, "least_direct_gap_with_spin_orbit_eV": 3.24}, "structure": {"cell": {"a": 5.762, "c": 27.942}, "sites": [["Ba", "3a", 0, 0, 0], ["Ba", "3a", 0, 0, 0.155], ["Ba", "3a", 0, 0, 0.4201], ["Ba", "3a", 0, 0, 0.5817], ["Sc", "3a", 0, 0, 0.2913], ["W", "3a", 0, 0, 0.7109], ["Re", "3a", 0, 0, 0.8697], ["O", "9b", 0.1565, 0.8435, 0.9124], ["O", "9b", 0.1591, 0.8409, 0.744], ["O", "9b", 0.1733, 0.8267, 0.3319], ["O", "9b", 0.1781, 0.8219, 0.5027]], "relaxed_in": "r²SCAN", "starting_structure": "a calculated one from the Materials Project"}, "ground_state": {"method": "r²SCAN", "program": "dft", "energy_above_hull_meV_per_atom": 0, "band_gap_eV": 2.31, "band_gap_with_spin_orbit_eV": 2.25, "magnetic_order": "none"}, "run_times": {"this_property": ["HSE06 single point (19 atoms, 32 k-points): 20 s on 16 vCPUs (Intel Xeon).", "HSE06 single point with band energies (19 atoms, 16 k-points, bands at 2 k-points): 18 s on 16 vCPUs (Intel Xeon).", "HSE06+SOC single point with band energies (19 atoms, 16 k-points, bands at 2 k-points): 4.0 min on 16 vCPUs (Intel Xeon).", "Together these used 74 vCPU-minutes."]}}